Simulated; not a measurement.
{"material": "Pnma GeSe(001) on C222₁ Y₃TaO₇(100)", "family": "junctions of semiconductors and insulators", "design": {"substrate": "Y3TaO7", "film": "GeSe", "fit": 1}, "method": "One abrupt interface between two stoichiometric slabs in vacuum, at 0 K, with the film strained to the substrate. Indices are on the axes of each space group's standard setting. Each crystal was relaxed beforehand in r²SCAN+rVV10 in VASP. The learned potential PET-MAD ranked its faces and endings, and with D3 chose the arrangement, and but for magnetic metals and some other magnets set the film's thinning and inner displacements and each slab's far face, which DFT holds as they are. r²SCAN+rVV10 in our DFT code (PAW, 480 eV, dipole correction) relaxed up to 6 Å on each side of the interface, and the same atoms of each slab alone, for up to three pairs of endings. The values are those of the pair with the highest work of separation less the cost of its two cuts, which is the potential's less what the bare slabs gain in DFT. Band edges are those of the unstrained bulk crystals in HSE06, plus any spin–orbit shift from r²SCAN in VASP, lined up by the atoms' potentials in each slab's middle, and followed to the interface along any field there.", "check_against_measurements": {"summary": "The valence offsets were compared with published measurements on 103 pairs, whatever face was measured, and the conduction offsets on 40, many of them derived from measured gaps. They were 0.91 and 0.93 eV off (root mean square). Half of the valence offsets were within 0.38 eV, but 19 missed by over 1 eV, and the worst by 3.9 eV. Sorted afterwards, those with a face that is said to be made neutral by a partly filled plane, or with a warning of a field, did no better than predicting no change, and those with a gap of over 6 eV were about 1.2 eV off. The work and the dipole are unchecked. About a fifth of the library was added after this comparison: most of its magnets, ordered alloys and semimetals, every crystal of over 24 atoms, and those with Pr, Nd or a noble gas.", "properties": {"valence offset": {"bar": "missed, with a mean error in a change of 0.92 eV, against a bar of 0.35 and 1.76 for predicting no change", "least_change_taken_as_resolved": "0.95 eV"}, "conduction offset": {"bar": "missed, with a mean error in a change of 0.70 eV, against a bar of 0.35 and 1.42 for predicting no change", "least_change_taken_as_resolved": "0.95 eV"}}}, "warnings": ["Nothing tests how far the two crystals would react in time, or whether this interface could be grown. Other faces, endings or oxygen contents can give very different values."], "caution": "Some of these results are doubtful; see the notes after them.", "substrate": {"formula": "Y3TaO7", "space_group": "C222_1", "lattice_lengths_A": [7.451, 10.467, 7.424], "face": "(100)", "cells_in_the_ending": 1, "outer_planes_before_relaxing": "YO, YO at 0.6 Å, O₂ at 0.8 Å, YTa₂O₆ at 2.2 Å (the cut goes through a plane of Y₂O₄, and leaves it partly filled, with YO)", "on_the_relaxed_bare_face": "each element's outermost atom lies at a depth of 0.0 Å for O, 0.2 Å for Y and 1.9 Å for Ta", "hse06_gap_eV": 5.07, "r2scan_rvv10_gap_without_spin_orbit_coupling_eV": 4.06, "spin_orbit_coupling_included": true, "bare_ionisation_energy_eV": 5.74, "bare_electron_affinity_eV": 0.68}, "film": {"formula": "GeSe", "space_group": "Pnma", "lattice_lengths_A": [10.904, 3.785, 4.571], "face": "(001)", "cells_in_the_ending": 1, "outer_planes_before_relaxing": "Ge, Se₂ at 1.8 Å, Ge at 2.3 Å", "on_the_relaxed_bare_face": "each element's outermost atom lies at a depth of 0.0 Å for Ge and 1.3 Å for Se", "note": "The lattice lengths are the unstrained crystal's, and the bare levels the strained film's.", "hse06_gap_eV": 1.33, "r2scan_rvv10_gap_without_spin_orbit_coupling_eV": 1.04, "spin_orbit_coupling_included": true, "bare_ionisation_energy_eV": 4.88, "bare_electron_affinity_eV": 3.54}, "fit": "2 cells of GeSe(001) on 1 of Y₃TaO₇(100), with [010] along [001], in 77.7 Å² and 190 atoms; the film is strained by −1.9% and −4.0% in the plane and +3.9% along its normal", "values": {"valence_offset_eV": 3.49, "conduction_offset_eV": -0.25, "work_of_separation_J_per_m2": 1.11, "shortest_distance_across_A": 1.87, "interface_dipole_eV": 2.62, "alignment": "straddling (type I), with the lower conduction edge in GeSe and the higher valence edge in GeSe"}, "standard_errors": {}, "definitions": {"valence_offset_eV": "The film's valence edge less the substrate's.", "conduction_offset_eV": "The film's conduction edge less the substrate's.", "work_of_separation_J_per_m2": "The energy to part the interface into two relaxed slabs, with the film still strained.", "shortest_distance_across_A": "The shortest distance between an atom of the substrate and one of the film.", "interface_dipole_eV": "How far joining raises the film's levels against the substrate's, from where a common vacuum level puts them."}, "search": ["the learned potential PET-MAD, with D3's dispersion, relaxed 32 placings of 2 pairs of endings, and has a work of separation of 1.16 J/m² for this one", "Y₃TaO₇ ends, before relaxing and in one cell of its face, in YO, YO at 0.6 Å, O₂ at 0.8 Å, YTa₂O₆ at 2.2 Å (the cut goes through a plane of Y₂O₄, and leaves it partly filled, with YO)", "GeSe ends, before relaxing and in one cell of its face, in Ge, Se₂ at 1.8 Å, Ge at 2.3 Å"], "other_endings": ["in the same DFT with Y₃TaO₇ ending in Y₂, O₄ at 0.5 Å, YTa₂O₆ at 2.0 Å, Y at 2.2 Å (the cut goes through a plane of Y₄O₂, and leaves it partly filled, with Y₂), which ranks 0.66 J/m² behind: valence offset +2.90 eV, conduction offset −0.84 eV, dipole +2.15 eV and work of separation 0.54 J/m², with a bare ionisation energy of 5.62 eV for Y₃TaO₇ and Ge–O nearest across (its joined cell's furthest atom, of Se, moved 2.56 Å; less sure, for a rearranged joined cell and a rearranged bare slab)"], "bonding": "shortest distance across 1.87 Å (Ge–O, the film's atom first); contacts within 1.17 times their covalent radii and 0.7 Å of both atoms' shortest: Ge–O 5.1 per nm² at 1.87–2.02 Å, Se–Y 6.4 per nm² at 2.88–3.10 Å, Ge–Y 1.3 per nm² at 3.16 Å", "structure": {"cell_A": [[7.424, 0.0, 0.0], [0.0, 10.467, 0.0], [0.0, 0.0, 57.6]], "symbols": "O Y Y O O O Y Ta O O O O O O Ta Y O O O O Y Y Y Y O O O O Y Ta O O O O O O Ta Y O O O O Y Y Y Y O O O O Y Ta O O O O O O Ta Y O O O O Y Y Y Y O O O O Y Ta O O O O O O Ta Y O O O O Y Y Y Y O O O O Y Ta O O O O O O Ta Y O O O Y Y O Ge Se Se Ge Ge Se Se Ge Ge Se Se Ge Ge Se Se Ge Ge Se Se Ge Ge Se Se Ge Ge Se Se Ge Ge Se Se Ge Ge Se Se Ge Ge Se Se Ge Ge Se Se Ge Ge Se Se Ge Ge Se Se Ge Ge Se Se Ge Ge Se Se Ge Ge Se Se Ge Ge Se Se Ge Ge Se Se Ge Ge Se Se Ge Ge Se Se Ge", "substrate_atoms": 110, "positions_from_the_learned_potential_A": [[3.77, 9.03, 7.05], [2.03, 7.79, 7.29], [5.39, 7.5, 7.4], [0.13, 6.5, 7.47], [3.51, 6.34, 7.54], [4.54, 3.68, 8.05], [3.72, 10.34, 8.97], [3.82, 4.97, 8.99], [1.89, 1.14, 9.06], [5.85, 8.8, 8.92], [1.84, 4.64, 8.94], [5.58, 5.99, 9.1], [1.73, 8.83, 9.06], [5.5, 1.01, 9.35], [0.07, 5.37, 9.14], [7.42, 10.43, 9.47], [7.05, 3.77, 10.03], [0.27, 6.44, 10.62], [3.79, 3.91, 10.65], [3.56, 6.52, 10.62], [1.8, 2.71, 10.58], [5.55, 7.63, 10.84], [5.46, 2.42, 10.98], [1.97, 7.98, 11.11], [0.2, 1.31, 11.31], [7.22, 9.14, 11.33], [3.35, 1.37, 11.52], [3.98, 9.22, 11.25], [3.68, 5.2, 12.58], [3.71, 0.0, 12.8], [1.86, 6.69, 12.8], [5.57, 3.78, 12.8], [1.86, 9.76, 12.8], [5.57, 0.7, 12.8], [1.86, 3.88, 12.8], [5.57, 6.58, 12.8], [0.0, 0.0, 12.81], [0.0, 5.23, 13.0], [7.12, 9.13, 14.18], [0.31, 1.34, 14.18], [3.9, 9.18, 14.33], [3.52, 1.29, 14.33], [1.8, 8.03, 14.54], [5.62, 2.43, 14.54], [5.51, 7.67, 14.79], [1.91, 2.8, 14.79], [0.19, 6.52, 15.01], [7.24, 3.95, 15.01], [3.4, 6.57, 15.16], [4.02, 3.9, 15.16], [3.71, 0.0, 16.33], [3.71, 5.23, 16.52], [1.86, 1.45, 16.53], [5.57, 9.01, 16.53], [1.86, 4.53, 16.53], [5.57, 5.94, 16.53], [1.86, 9.12, 16.53], [5.57, 1.35, 16.53], [0.0, 5.23, 16.54], [0.0, 0.0, 16.72], [7.12, 3.9, 17.9], [0.31, 6.57, 17.9], [3.9, 3.95, 18.05], [3.52, 6.52, 18.05], [1.8, 2.8, 18.26], [5.62, 7.67, 18.26], [5.51, 2.43, 18.52], [1.91, 8.03, 18.52], [0.19, 1.29, 18.73], [7.24, 9.18, 18.73], [3.4, 1.34, 18.88], [4.02, 9.13, 18.88], [3.71, 5.23, 20.06], [3.71, 0.0, 20.23], [1.81, 6.66, 20.22], [5.47, 3.74, 20.32], [1.86, 9.73, 20.26], [5.57, 0.69, 20.29], [1.95, 3.82, 20.32], [5.6, 6.56, 20.23], [0.01, 0.01, 20.25], [0.03, 5.2, 20.35], [7.12, 9.14, 21.67], [0.37, 1.3, 21.65], [3.9, 9.1, 21.76], [3.5, 1.22, 21.83], [1.74, 8.0, 21.94], [5.7, 2.42, 22.04], [5.57, 7.64, 22.18], [1.93, 2.75, 22.35], [0.15, 6.45, 22.37], [7.36, 3.92, 22.27], [3.42, 6.38, 22.3], [4.1, 3.7, 23.0], [3.71, 10.3, 23.72], [3.63, 5.36, 23.81], [1.85, 1.34, 24.21], [5.52, 8.86, 24.1], [1.85, 4.57, 23.98], [5.52, 5.96, 23.87], [1.81, 8.94, 23.97], [5.62, 1.19, 23.97], [7.38, 5.11, 23.87], [7.39, 10.26, 24.32], [6.59, 3.66, 24.78], [0.25, 6.49, 25.18], [3.48, 6.63, 25.26], [5.7, 7.4, 25.7], [1.82, 7.84, 26.02], [7.36, 8.96, 26.19], [0.96, 7.71, 50.55], [6.53, 6.68, 49.2], [0.97, 9.9, 49.19], [6.53, 4.14, 48.59], [6.54, 9.41, 47.53], [0.97, 4.52, 46.92], [6.54, 1.4, 46.77], [0.96, 7.0, 46.23], [0.97, 1.72, 45.07], [6.53, 6.66, 44.53], [0.97, 9.74, 44.35], [6.54, 4.21, 43.86], [6.54, 9.44, 42.64], [0.97, 4.5, 42.14], [6.53, 1.43, 41.97], [0.96, 6.95, 41.49], [0.96, 1.72, 40.26], [6.53, 6.66, 39.78], [0.97, 9.74, 39.6], [6.54, 4.21, 39.11], [6.54, 9.44, 37.89], [0.97, 4.5, 37.4], [6.53, 1.43, 37.22], [0.96, 6.95, 36.74], [0.96, 1.72, 35.51], [6.53, 6.66, 35.03], [0.97, 9.74, 34.85], [6.54, 4.21, 34.36], [6.54, 9.44, 33.14], [0.97, 4.5, 32.65], [6.48, 1.4, 32.3], [0.93, 6.96, 32.06], [0.94, 1.74, 30.63], [6.59, 6.72, 30.3], [0.86, 9.77, 29.74], [6.78, 4.44, 29.18], [6.51, 9.74, 27.82], [1.23, 5.21, 27.69], [7.17, 1.53, 26.95], [2.22, 1.99, 25.94], [4.67, 7.71, 50.55], [2.82, 6.68, 49.2], [4.68, 9.9, 49.19], [2.82, 4.14, 48.59], [2.83, 9.41, 47.53], [4.68, 4.52, 46.92], [2.82, 1.4, 46.77], [4.67, 7.0, 46.23], [4.68, 1.72, 45.07], [2.82, 6.66, 44.53], [4.68, 9.74, 44.35], [2.82, 4.21, 43.86], [2.83, 9.44, 42.64], [4.68, 4.5, 42.14], [2.82, 1.43, 41.97], [4.67, 6.95, 41.49], [4.68, 1.72, 40.26], [2.82, 6.66, 39.78], [4.68, 9.74, 39.6], [2.82, 4.21, 39.11], [2.83, 9.44, 37.89], [4.68, 4.5, 37.4], [2.82, 1.43, 37.22], [4.67, 6.95, 36.74], [4.68, 1.72, 35.51], [2.82, 6.66, 35.03], [4.68, 9.74, 34.85], [2.82, 4.21, 34.36], [2.83, 9.44, 33.14], [4.68, 4.5, 32.65], [2.73, 1.43, 32.43], [4.79, 6.97, 32.08], [4.53, 1.63, 30.66], [2.88, 6.59, 30.49], [4.61, 9.65, 30.27], [3.05, 4.41, 29.1], [2.9, 8.71, 28.85], [4.97, 5.14, 27.62], [3.46, 10.33, 26.6], [5.36, 2.45, 25.47]], "relaxed_positions_A": [[3.77, 9.03, 7.05], [2.03, 7.79, 7.29], [5.39, 7.5, 7.4], [0.13, 6.5, 7.47], [3.51, 6.34, 7.54], [4.54, 3.68, 8.05], [3.72, 10.34, 8.97], [3.82, 4.97, 8.99], [1.89, 1.14, 9.06], [5.85, 8.8, 8.92], [1.84, 4.64, 8.94], [5.58, 5.99, 9.1], [1.73, 8.83, 9.06], [5.5, 1.01, 9.35], [0.07, 5.37, 9.14], [7.42, 10.43, 9.47], [7.05, 3.77, 10.03], [0.27, 6.44, 10.62], [3.79, 3.91, 10.65], [3.56, 6.52, 10.62], [1.8, 2.71, 10.58], [5.55, 7.63, 10.84], [5.46, 2.42, 10.98], [1.97, 7.98, 11.11], [0.2, 1.31, 11.31], [7.22, 9.14, 11.33], [3.35, 1.37, 11.52], [3.98, 9.22, 11.25], [3.68, 5.2, 12.58], [3.71, 0.0, 12.8], [1.86, 6.69, 12.8], [5.57, 3.78, 12.8], [1.86, 9.76, 12.8], [5.57, 0.7, 12.8], [1.86, 3.88, 12.8], [5.57, 6.58, 12.8], [0.0, 0.0, 12.81], [0.0, 5.23, 13.0], [7.12, 9.13, 14.18], [0.31, 1.34, 14.18], [3.9, 9.18, 14.33], [3.52, 1.29, 14.33], [1.8, 8.03, 14.54], [5.62, 2.43, 14.54], [5.51, 7.67, 14.79], [1.91, 2.8, 14.79], [0.19, 6.52, 15.01], [7.24, 3.95, 15.01], [3.4, 6.57, 15.16], [4.02, 3.9, 15.16], [3.71, 0.0, 16.33], [3.71, 5.23, 16.52], [1.86, 1.45, 16.53], [5.57, 9.01, 16.53], [1.86, 4.53, 16.53], [5.57, 5.94, 16.53], [1.86, 9.12, 16.53], [5.57, 1.35, 16.53], [0.0, 5.23, 16.54], [0.0, 0.0, 16.72], [7.12, 3.9, 17.9], [0.31, 6.57, 17.9], [3.9, 3.95, 18.05], [3.52, 6.52, 18.05], [1.8, 2.8, 18.26], [5.62, 7.67, 18.26], [5.51, 2.43, 18.52], [1.91, 8.03, 18.52], [0.19, 1.29, 18.73], [7.24, 9.18, 18.73], [3.4, 1.34, 18.88], [4.02, 9.13, 18.88], [3.71, 5.23, 20.06], [3.71, -0.0, 20.24], [1.81, 6.67, 20.21], [5.48, 3.74, 20.3], [1.85, 9.75, 20.26], [5.57, 0.7, 20.29], [1.94, 3.82, 20.31], [5.59, 6.56, 20.22], [0.0, 0.01, 20.27], [0.03, 5.19, 20.39], [7.1, 9.11, 21.62], [0.37, 1.3, 21.64], [3.89, 9.1, 21.75], [3.49, 1.22, 21.82], [1.72, 8.01, 21.95], [5.68, 2.41, 22.04], [5.56, 7.63, 22.2], [1.93, 2.76, 22.37], [0.14, 6.45, 22.37], [7.35, 3.91, 22.27], [3.42, 6.4, 22.3], [4.08, 3.72, 22.95], [3.7, 10.3, 23.73], [3.61, 5.37, 23.81], [1.85, 1.36, 24.22], [5.52, 8.86, 24.09], [1.85, 4.58, 23.97], [5.51, 5.94, 23.87], [1.8, 8.96, 23.96], [5.6, 1.21, 23.97], [7.37, 5.11, 23.89], [7.38, 10.29, 24.39], [6.61, 3.66, 24.81], [0.24, 6.52, 25.16], [3.48, 6.66, 25.23], [5.7, 7.41, 25.72], [1.82, 7.84, 26.05], [7.36, 8.95, 26.21], [1.0, 7.69, 50.49], [6.57, 6.66, 49.14], [1.01, 9.88, 49.13], [6.57, 4.12, 48.53], [6.58, 9.39, 47.47], [1.01, 4.5, 46.86], [6.58, 1.38, 46.71], [1.0, 6.98, 46.17], [1.01, 1.7, 45.01], [6.57, 6.64, 44.47], [1.01, 9.71, 44.29], [6.58, 4.18, 43.8], [6.58, 9.42, 42.58], [1.01, 4.48, 42.08], [6.57, 1.4, 41.91], [1.0, 6.93, 41.43], [1.0, 1.7, 40.2], [6.57, 6.64, 39.72], [1.01, 9.71, 39.54], [6.58, 4.18, 39.05], [6.58, 9.42, 37.83], [1.01, 4.48, 37.33], [6.57, 1.4, 37.16], [1.0, 6.93, 36.68], [1.0, 1.7, 35.45], [6.57, 6.64, 34.97], [1.01, 9.71, 34.79], [6.58, 4.18, 34.3], [6.58, 9.42, 33.08], [1.01, 4.48, 32.58], [6.53, 1.42, 32.28], [0.94, 6.96, 32.09], [1.02, 1.74, 30.62], [6.61, 6.71, 30.31], [0.89, 9.73, 29.79], [6.79, 4.44, 29.18], [6.5, 9.67, 27.88], [1.23, 5.27, 27.68], [7.12, 1.5, 26.98], [2.26, 2.0, 25.96], [4.71, 7.69, 50.49], [2.86, 6.66, 49.14], [4.72, 9.88, 49.13], [2.86, 4.12, 48.53], [2.86, 9.39, 47.47], [4.72, 4.5, 46.86], [2.86, 1.38, 46.71], [4.71, 6.98, 46.17], [4.72, 1.7, 45.01], [2.86, 6.64, 44.47], [4.72, 9.71, 44.29], [2.86, 4.18, 43.8], [2.86, 9.42, 42.58], [4.72, 4.48, 42.08], [2.86, 1.4, 41.91], [4.71, 6.93, 41.43], [4.71, 1.7, 40.2], [2.86, 6.64, 39.72], [4.72, 9.71, 39.54], [2.86, 4.18, 39.05], [2.86, 9.42, 37.83], [4.72, 4.48, 37.33], [2.86, 1.4, 37.16], [4.71, 6.93, 36.68], [4.71, 1.7, 35.45], [2.86, 6.64, 34.97], [4.72, 9.71, 34.79], [2.86, 4.18, 34.3], [2.86, 9.42, 33.08], [4.72, 4.48, 32.58], [2.77, 1.43, 32.44], [4.83, 6.97, 32.11], [4.57, 1.64, 30.65], [2.91, 6.6, 30.51], [4.67, 9.64, 30.28], [3.05, 4.44, 29.1], [2.94, 8.65, 28.9], [4.97, 5.18, 27.6], [3.48, 10.33, 26.6], [5.34, 2.45, 25.48]], "largest_force_eV_per_A": 0.072}, "notes_on_the_results": {"warnings": ["Y₃TaO₇'s bare levels, and so the dipole, are those of its partly filled plane, and may be far from a real surface's. So may the line-up, where the crystals hardly bond.", "The joined cell has rearranged, moving an atom of Se in GeSe by 2.0 Å, and another search could end elsewhere.", "The crystals have begun to react or mix, and the values include that. These atoms have lost at least half of their shortest bonds to their own crystal, and are bonded to the other: 1 Ge of GeSe (from Se to O).", "The calculated cell of GeSe differs in shape from its measured one by over 5%, so the fit and the strains may not be the real crystal's."]}, "run_times": ["structure search with the learned potential PET-MAD and D3 (190 atoms): 838 s on 16 vCPUs (AMD EPYC).", "r²SCAN+rVV10 potentials and edges of a bulk crystal in our DFT code, 2 runs (8 to 22 atoms): 7 to 15 s each on 16 vCPUs (AMD EPYC).", "HSE06 band edges of a bulk crystal in our DFT code (22 atoms): 13 s on 60 vCPUs (AMD EPYC).", "HSE06 band edges of a bulk crystal in our DFT code (8 atoms): 10 s on 16 vCPUs (AMD EPYC).", "r²SCAN+rVV10 relaxation of a slab in our DFT code, 5 runs (80 to 190 atoms): 97 to 1,788 s each on 16 vCPUs (AMD EPYC, Intel Xeon).", "r²SCAN+rVV10 single point of a slab in our DFT code, 5 runs (80 to 190 atoms): 54 to 1,518 s each on 16 vCPUs (AMD EPYC, Intel Xeon)."]}